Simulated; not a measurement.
{"formula": "Zr8Pd3Zn", "space_group": "P4/mmm", "property": "electric field gradients and quadrupole couplings", "method": {"name": "r²SCAN", "program": "our DFT code", "known_error": "In our tests on 74 crystals, 83 quadrupole couplings of various elements lay typically 10% from the measured ones, and within 25% four times in five, though small ones can be far off."}, "notes": ["The gradients are for atoms at rest. Vzz is the tensor's principal value of largest size. A coupling is the size of eQVzz/h, for the isotope's tabulated quadrupole moment Q (Stone, IAEA, INDC(NDS)-0833, 2021). A site's number counts its element's sites in the structure's order."], "caution": "Some of these results are doubtful; see the notes after them.", "values": {"sites": {"Zr1": {"Vzz_1e21_V_per_m2": 3.79, "asymmetry": 0.0, "isotope": "91Zr", "quadrupole_coupling_size_MHz": 16.1, "highest_NQR_line_MHz": 4.84}, "Zr2": {"Vzz_1e21_V_per_m2": 1.06, "asymmetry": 0.0, "isotope": "91Zr", "quadrupole_coupling_size_MHz": 4.5, "highest_NQR_line_MHz": 1.35}, "Zr3": {"Vzz_1e21_V_per_m2": 3.31, "asymmetry": 0.0, "isotope": "91Zr", "quadrupole_coupling_size_MHz": 14.1, "highest_NQR_line_MHz": 4.22}, "Zr4": {"Vzz_1e21_V_per_m2": 3.14, "asymmetry": 0.0, "isotope": "91Zr", "quadrupole_coupling_size_MHz": 13.3, "highest_NQR_line_MHz": 4.0}, "Pd1": {"Vzz_1e21_V_per_m2": -6.59, "asymmetry": 0.0, "isotope": "105Pd", "quadrupole_coupling_size_MHz": 105, "highest_NQR_line_MHz": 31.5}, "Pd2": {"Vzz_1e21_V_per_m2": -6.83, "asymmetry": 0.0, "isotope": "105Pd", "quadrupole_coupling_size_MHz": 109, "highest_NQR_line_MHz": 32.7}, "Zn": {"Vzz_1e21_V_per_m2": -1.4, "asymmetry": 0.0, "Vzz_axis": "along c", "isotope": "67Zn", "quadrupole_coupling_size_MHz": 4.14, "highest_NQR_line_MHz": 1.24}}}, "structure": {"cell": {"a": 3.325, "c": 21.784}, "sites": [["Zr", "2g", 0, 0, 0.171], ["Zr", "2g", 0, 0, 0.3276], ["Zr", "2h", 0.5, 0.5, 0.0781], ["Zr", "2h", 0.5, 0.5, 0.4215], ["Pd", "1a", 0, 0, 0], ["Pd", "2h", 0.5, 0.5, 0.2492], ["Zn", "1b", 0, 0, 0.5]], "relaxed_in": "r²SCAN", "starting_structure": "a guess, made by putting other elements into another crystal's structure, and relaxing or resizing it with learned potentials"}, "ground_state": {"method": "r²SCAN", "program": "our DFT code", "energy_above_hull_meV_per_atom": 0, "magnetic_order": "none"}, "notes_on_the_results": {"notes": ["At Zn, a coarser mesh of k-points changes the gradient by 6%.", "The gradient at Pd1 and Pd2 is what is left of large parts that cancel. In our repeats of gradients over 0.3 × 10²¹ V/m² that passed our other checks, our DFT code's and VASP's sizes differed by over a quarter at 3 of 36 sites of Pd and 12 of 55 of Pt.", "At Zr1, Zr2, Zr3, Zr4, Pd1 and Pd2, a coarser mesh of k-points may change the gradient by up to a quarter, or by 0.04 × 10²¹ V/m² where it is small."]}, "run_times": {"this_property": ["Our DFT code, r²SCAN single point with electric field gradients (12 atoms, 784 k-points): 17 s on 16 vCPUs (AMD EPYC).", "Our DFT code, r²SCAN single point with electric field gradients (12 atoms, 484 k-points): 33 s on 4 vCPUs (AMD EPYC).", "Together these used 6.7 vCPU-minutes."]}}